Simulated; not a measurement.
{"formula": "Nb3Te4", "space_group": "P6_3/m", "property": "dilute substitutional solute", "of": {"solute": "Al"}, "method": {"name": "r²SCAN+rVV10 supercell, relaxed in a fixed cell and corrected for its strain", "program": "dft", "known_error": "In pure non-magnetic metals, plain r²SCAN missed 22 measured heats of solution by 0.13 eV on average and up to 0.5, 32 changes of volume by 0.6 Å³ and up to 3.8, with transition metals' the worst, and 18 bindings with a vacancy by 0.07 eV and up to 0.2, and all three heats at saturation were 0.3 to 0.7 eV too high; no compound was checked."}, "notes": ["One atom of Al took the place of one of Nb or Te in a supercell of 56 atoms that repeats every 10.7 Å, and the atoms were relaxed in the fixed cell. Each of three unlike sites was calculated.", "An element's sites are numbered in the order in which the structure lists them.", "The values leave out spin–orbit coupling."], "caution": "The crystal's structure or ground state is in some doubt; see the notes after the results.", "values": {"replaces": "Nb", "heat_of_solution_from_its_element_eV": 0.85, "chemical_potential_of_the_replaced_atom_for_that_heat_from_its_element_eV": -0.65, "heat_of_solution_at_saturation_eV": 1.65, "change_of_volume_Å3_per_solute_atom": 10.3}, "structure": {"cell": {"a": 10.734, "c": 3.649}, "sites": [["Nb", "6h", 0.4889, 0.1018, 0.25], ["Te", "2c", "1/3", "2/3", 0.25], ["Te", "6h", 0.337, 0.2723, 0.25]], "relaxed_in": "r²SCAN+rVV10", "starting_structure": "a measured one from the Crystallography Open Database"}, "ground_state": {"method": "r²SCAN+rVV10", "program": "dft", "energy_above_hull_meV_per_atom": 0, "magnetic_order": "none"}, "notes_on_the_results": {"notes": ["Its heat of solution on Nb is 0.85 eV, counted from fcc Al (space group Fm-3m). That is for the growth of the host that favours the solute most, with a chemical potential, counted from the element at 0 K, of −0.65 eV for Nb, in equilibrium with solid NbTe₂ from the Materials Project. The heat would be 0.94 eV on Te1 and 1.82 eV on Te2, in the growth that favours each. So those differences needn't be site preferences. The Al prefers the site of Nb to that of Te1 by 0.44 eV where the host is grown poorest in Nb, and the site of Te1 to that of Nb by 0.39 eV where it is poorest in Te. At saturation the heat on Nb is 1.65 eV, with chemical potentials, counted from the elements at 0 K, of −0.51 eV for Al and −0.36 eV for Nb, in equilibrium with solid AlNb₂Te₄ (structure by analogy). That heat depends on how stable solid AlNb₂Te₄ really is, for which only a predicted structure was used. The higher the heat at saturation, the less dissolves.", "With the Al on Nb, relaxing moves the nearest atoms: 6 Te by between 0.35 Å inwards and 0.11 Å outwards; 2 Nb by 0.28 Å outwards. The Al ends 0.26 Å off the site, and as nearest neighbours has 6 Te at 2.70 to 2.88 Å and 2 Nb at 3.39 Å. By the cell's stress and the host's bulk modulus, each atom of Al would swell the crystal by 10.3 Å³, or 40% of a mean atom's volume. For the fixed cell's strain, 0.01 eV has been taken off its energy there. This state has no moments, and no run started with one on the solute.", "On Te1 the Al would change the volume by −8.9 Å³, and has 6 Nb at 2.83 Å. On Te2 it would change the volume by −6.1 Å³, and has 4 Nb at 2.68 to 2.88 Å.", "No site between the atoms was calculated. Each cell was relaxed again after the Al had been pushed 0.3 Å off its place, so that no symmetry could hold it. That gained no more than 0.02 eV. A lower form may still have been missed. Zero-point motion and the entropy of vibrations are left out.", "The remaining notes are on the crystal's structure and ground state.", "Learned potentials relaxed some other structures of this formula and put them higher, and DFT didn't calculate them, so one may still be lower."]}, "run_times": {"this_property": ["Choice of a supercell: 2 s on 16 vCPUs (AMD EPYC).", "r²SCAN+rVV10 single point (14 atoms, 576 k-points): 27 s on 16 vCPUs (AMD EPYC).", "r²SCAN+rVV10 single point, 8 runs: from 14 s (14 atoms, 576 k-points) to 4.5 min (56 atoms, 144 k-points) on 16 vCPUs (AMD EPYC), summing to 17 min.", "r²SCAN+rVV10 relaxation in a fixed cell, 9 runs (56 atoms, 18 k-points): from 56 s (6 steps) to 2.3 min (8 steps) on 16 vCPUs (AMD EPYC), summing to 14 min.", "Together these used 8.4 vCPU-hours.", "Its runs, timed or not, include those on the perfect crystal, but not any shared ones behind its elements' energies and its competing phases."]}}